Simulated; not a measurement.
{"formula": "LiYF4", "space_group": "I4_1/a", "property": "sound speeds, the Debye temperature, and rough estimates of the thermal conductivity", "method": {"name": "Christoffel's equation for sound, starting from the crystal as relaxed in BEEF-vdW", "program": "VASP 6.6.1", "run_in": "BEEF-vdW", "by_quantity": ["Debye temperature, longitudinal speed of sound, transverse speed of sound: BEEF-vdW, from the elastic constants"], "in_general": "The elastic constants, from strained cells in the ground state's own method, give the speeds and the Debye temperature. Cahill's model gives the conductivity of a glass, and Slack's formula a rough one for the crystal, with no scattering calculated and the anharmonicity guessed from Poisson's ratio. In our test on 51 measured crystals, with r²SCAN's elastic constants, Slack's was typically off by a factor of 2.6, either way. The ground state's own program gives the stresses. Our own scripts fit the elastic constants to them, and apply the published formulas.", "as_run": ["These runs relaxed the crystal again, and strained it, with the PAW file Y_sv."]}, "structure": {"origin_choice": 2, "cell": {"a": 5.252, "c": 10.926}, "sites": [["Li", "4a", 0, 0.25, 0.125], ["Y", "4b", 0, 0.25, 0.625], ["F", "16f", 0.1653, 0.032, 0.7947]], "relaxed_in": "BEEF-vdW", "starting_structure": "a measured one from the Crystallography Open Database"}, "values": {"longitudinal_sound_speed_of_a_polycrystal_in_km/s": 5.68, "shear_sound_speed_of_a_polycrystal_in_km/s": 3.0, "Debye_mean_of_the_sound_speeds_in_km/s": 3.34, "highest_sound_speed_in_any_direction_in_km/s": 6.19, "lowest_sound_speed_in_any_direction_in_km/s": 2.28, "acoustic_impedance_of_a_polycrystal_in_MRayl": 21.5, "Debye_temperature_from_the_elastic_constants_in_K": 427, "least_lattice_thermal_conductivity_at_300_K_by_Cahill's_model_in_W/(m_K)": 1.04, "lattice_thermal_conductivity_at_300_K_by_Slack's_formula_in_W/(m_K)": 3.1}, "notes_on_the_results": {"notes": ["Sound, from the elastic constants by VASP's BEEF-vdW: in a polycrystal 5.68 km/s lengthwise and 3.00 in shear, from a bulk modulus of 76.5 GPa, a shear modulus of 34.1 GPa and a density of 3.79 g/cm³. Its acoustic impedance is 21.5 MRayl.", "The three waves' speeds in km/s are 5.62, 3.15 and 2.61 along a; 6.19, 3.15 and 3.15 along c. Over all directions they range from 2.28 to 6.19.", "Debye temperature: 427 K, from a mean speed of 3.34 km/s, which is over the single crystal's directions and weights the slowest waves most.", "Cahill's model gives 1.04 W/(m K) at 300 K for the conductivity that its lattice would have as a glass, which is roughly the least that it could have.", "Slack's formula gives 3.1 W/(m K) at 300 K, for 12 atoms in the primitive cell and a Grüneisen parameter of 1.81, which is only guessed from Poisson's ratio, 0.31. No scattering of phonons was calculated.", "These runs relaxed the crystal again, and strained it, with the PAW file Y_sv. The structure given here is from a relaxation with Y_sv_GW, and its volume is within 0.1% of theirs."]}, "run_times": {"this_calculation": ["VASP, BEEF-vdW single point for the elastic constants, 2 runs (12 atoms): 40 s (32 k-points, spin-polarised, light settings) and 57 s (128 k-points) on 16 vCPUs (AMD EPYC).", "VASP, BEEF-vdW relaxation for the elastic constants (12 atoms, 32 k-points, 3 steps): 3.0 min on 16 vCPUs (AMD EPYC).", "The learned potential PET-OMat, finite-difference Hessian to precondition DFT's relaxation for the elastic constants, 5 runs (12 atoms): 12 to 15 s each on 4 vCPUs (AMD EPYC), summing to 68 s.", "VASP, BEEF-vdW relaxation in a fixed cell for the elastic constants, 5 runs (12 atoms, 128 k-points): from 2.0 min (2 steps) to 5.8 min (3 steps) on 16 vCPUs, summing to 21 min.", "Together these used 6.9 vCPU-hours."]}}